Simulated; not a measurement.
{"formula": "DyAuSn", "space_group": "P6_3mc", "property": "optical response and colour of a metal", "method": {"name": "r²SCAN", "program": "our DFT code", "known_error": "In our tests on 21 metals, its reflectance near 633 nm missed the measured one by 4 percentage points in the median, but by 19 to 28 in copper, TiN and AuAl₂, and in an earlier test by 38 in VN."}, "notes": ["The spectrum is that of independent particles, without local fields or spin–orbit coupling. The free electrons' damping isn't calculated, but taken as 0.1 eV. The transitions between bands are smeared by 0.1 eV, and their lifetimes, which would smooth peaks and dips, are left out.", "A reflectance is a flat surface's at normal incidence, and the colour is that of its mirror reflection in daylight. They and ε are means over polarisations. The film is free-standing and has that mean ε, and the sunlight is AM1.5G. The sphere is far smaller than the wavelength, and a value for a range is a mean over photon energy.", "r²SCAN puts the filled d bands of Au too high, so any transitions from them begin too low, in a true metal by some tenths of an eV. The 4f electrons of Dy are held in the core, so every transition from or to them is missing.", "The lowest plasmon is taken as the first energy at which ε₁ rises through zero with an ε₂ under 2, or under 5 if that zero is sharp. The strongest peak of energy loss can lie far higher. Over 8 eV ε₁ often grazes zero, so the plasmon can be many eV wide, and another zero could have counted. Its energy hasn't been tested against measurement.", "The remaining notes are on the crystal's structure and ground state.", "A real form can lie above another if it is made at high pressure or temperature. DFT can also misrank two forms, as r²SCAN puts rutile above anatase, and hcp Co above bcc.", "Dy is calculated as trivalent, with its 4f electrons held in the core, so their moment and levels are left out. Its PAW file is pslibrary's, regenerated with an added f projector that was set by agreement with VASP.", "The ground state's values with spin–orbit coupling are our DFT code's without it, plus the changes that VASP finds in r²SCAN, since our DFT code can't add it with our PAW files that hold 4f electrons in the core."], "values": {"unscreened_plasma_energy_of_free_electrons_eV": 1.64, "least_unscreened_plasma_energy_over_polarisations_eV": 1.09, "polarisation_of_plasmon_and_onset": "across c", "lowest_plasmon_eV": 13.43, "interband_onset_eV": null, "reflectance_percent": {"450 nm": 56, "550 nm": 56, "633 nm": 56, "650 nm": 55}, "permittivity_at_633_nm": {"ε1": 21, "ε2": 30}, "interband_ε2": {"0.5 eV": 0.69, "0.75 eV": 6.7, "1 eV": 19, "1.25 eV": 15, "1.5 eV": 14, "2 eV": 31, "3 eV": 14, "5 eV": 8.2}, "colour_CIELAB": {"L*": 80, "a*": -1, "b*": 0, "C*": 1}, "sunlight_absorbed_by_an_opaque_piece_percent": 49, "daylight_through_a_10_nm_film_percent": 14, "width_of_hyperbolic_range_eV": 0.0, "absorption_of_a_small_sphere_in_water_um2_per_um3": {"400 to 700 nm": 10, "700 to 1350 nm": 2.5}, "mean_interband_ε2_from_800_to_2500_nm": 12}, "structure": {"cell": {"a": 4.66, "c": 7.454}, "sites": [["Dy", "2a", 0, 0, 0], ["Au", "2b", "1/3", "2/3", 0.1682], ["Sn", "2b", "1/3", "2/3", 0.7737]], "relaxed_in": "r²SCAN", "starting_structure": "a calculated one from the Materials Project"}, "ground_state": {"method": "r²SCAN", "program": "our DFT code", "energy_above_hull_meV_per_atom": 58, "magnetic_order_without_4f_moments": "none"}, "notes_on_the_results": {"notes": ["The free electrons' plasma energy is 1.64 eV (1.9 across c and 1.1 along c). The plasmon is given for light polarised across c, where the crystal conducts best. That polarisation's ε₁ first rises through zero at 0.39 eV, but with an ε₂ of 8.5 that is too damped to count as a plasmon. The lowest zero that is sharp, or has little loss, is the plasmon at 13.43 eV.", "Up to 8 eV, the mean ε₂ of the transitions between bands has local peaks of 21 at 1.1 eV and 30 at 2.1 eV. For light polarised across c, the ε₂ of the transitions between bands is already over 1 at 0.3 eV, the lowest energy that is looked at, so no onset is given. A clear window, in which it stays under 1 just above the plasmon, is looked for only where the plasmon lies under 5 eV.", "The absorption of a small sphere of it in water has no strong, clear peak between 0.5 and 5 eV, but rises to 66 μm² per μm³ by 5 eV. The sphere's plasmon needs ε₁ near −3.5 and a small ε₂.", "From 2.47 eV to 3.90 eV, ε₁ is negative for one polarisation and positive for another, and that is the widest of several such stretches. But to count as hyperbolic it has to be larger in size than ε₂ in both, and no such range is 0.05 eV wide. Within that stretch it comes nearest at 3.38 eV, where ε is 3.4 + 14i across c and −2.6 + 11i along c.", "The remaining notes are on the crystal's structure and ground state.", "The crystal lies 58 meV per atom above another structure of this formula, one built by analogy with a form of HoAuSn, in space group F-43m."]}, "run_times": {"this_property": ["Our DFT code, r²SCAN single point with independent-particle optics (6 atoms, 600 k-points, 50 empty bands): 19 min on 4 vCPUs (AMD EPYC)."]}}